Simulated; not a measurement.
{"formula": "LiAgRuBr6", "space_group": "P-31c", "property": "orbital make-up of the electronic states", "method": {"name": "r²SCAN+rVV10, with Löwdin's projections of the states", "program": "our DFT code", "known_error": "In our tests on 61 crystals, our DFT code and VASP agreed within 0.05 eV on a centre and 1 point on a share nine times in ten, but another choice of orbitals often changes a share by 10 to 60% of itself, and typically moves a centre by 0.1 eV, or by 0.3 for an early metal's d and 0.7 for a metal's p."}, "notes": ["Our DFT code projects the states on free atoms' orbitals, made orthogonal by Löwdin's method, and our own script averages over energy, so counts and shares are approximate.", "A shell's centre is the mean energy of the middle 80% of its filled states, over all its element's atoms, and its marks are the means around their 10% and 90% points. Its count includes its share of the bonds, so a formally empty shell has one too.", "Energies are from the Fermi level, and states are counted down to −12 eV, or −17 for Br 4p. A shell may have gaps between its marks, so its centre is a mean and needn't be a level. Weight in a distant band can pull a mark far out, and the centre too.", "Densities of states are of both spins, and are converged to about 5%, except beside narrow peaks and in dips. Those at the Fermi level are averaged over about 0.1 eV, so beside a steep edge they take in its tail.", "The rest of the states lies in shells that aren't named, such as most elements' outer s, or in no orbital, as between the atoms. Most metals' empty p shells aren't projected on, so their neighbours' counts and shares take in part of that weight.", "These states are calculated without spin–orbit coupling, which would split Br 4p.", "The remaining notes are on the crystal's structure and ground state.", "Without a U, r²SCAN+rVV10 can turn an insulating oxide or halide with moments into a metal.", "r²SCAN+rVV10 can give a metal moments that are too large, or that the real one lacks, and can choose the wrong order."], "caution": "The crystal's structure or ground state is in some doubt; see the notes after the results.", "structure": {"cell": {"a": 6.565, "c": 12.002}, "sites": [["Li", "2c", "1/3", "2/3", 0.25], ["Ag", "2b", 0, 0, 0], ["Ru", "2d", "2/3", "1/3", 0.25], ["Br", "12i", 0.0171, 0.3638, 0.6299]], "relaxed_in": "r²SCAN+rVV10", "starting_structure": "a calculated one from the Alexandria database"}, "values": {"filled_shells": {"Ag 4d": {"electrons_per_atom": 9.8, "centre_eV": -2.94, "lower_mark_eV": -4.3, "upper_mark_eV": -1.3}, "Ru 4d": {"electrons_per_atom": 6.6, "centre_eV": -3.07, "lower_mark_eV": -4.9, "upper_mark_eV": -0.5}, "Br 4p": {"electrons_per_atom": 5.4, "centre_eV": -2.79, "lower_mark_eV": -4.8, "upper_mark_eV": -1.0}}, "states_at_the_fermi_level_per_eV_per_atom": 0.35, "mean_states_per_eV_per_atom_in_ranges_from_the_fermi_level": {"−1.5 to 0 eV": 0.75, "−0.3 to 0 eV": 0.34, "0 to 0.3 eV": 0.42, "0 to 1.5 eV": 0.2}, "shares_at_the_fermi_level_percent": {"Ru 4d": 54, "Br 4p": 39, "Ag 4d": 5, "the rest": 2}, "states_at_the_fermi_level_per_eV_per_atom_of_its_element": {"Ag 4d": 0.17, "Ru 4d": 1.71, "Br 4p": 0.2}}, "ground_state": {"method": "r²SCAN+rVV10", "program": "our DFT code", "energy_above_hull_meV_per_atom": 8, "magnetic_order": "antiferromagnetic", "kind_of_order_is_decided_in_this_method": false}, "notes_on_the_results": {"notes": ["Within 1.5 eV of the Fermi level the density of states, per eV and atom and averaged over about 0.1 eV, is highest (1.22) at −0.90 eV. Unaveraged, it is under 0.002, as in a gap or a very light band, from about +0.46 to +1.36 eV.", "The remaining notes are on the crystal's structure and ground state.", "The magnetic order is undecided, since the lowest states are too close to rank with confidence.", "The Ru ions lie on a symmetry axis and, by a rough count from the net moment, may have their d level partly filled. Uniform strains that split it led to no clearly lower state, but no run started from a Jahn–Teller distortion that alternates from ion to ion. So r²SCAN+rVV10 could have missed a gap that needs such a distortion, or an order of the orbitals or charges.", "The ground state leaves out spin–orbit coupling, which is strong on Ru, and can change or remove the moments, and with them the order and any gap."]}, "run_times": {"this_property": ["Our DFT code, r²SCAN+rVV10 single point with density of states (18 atoms, 108 k-points, 864-point k-mesh for the density of states, spin-polarised): 2.8 min on 16 vCPUs (Intel Xeon)."]}}